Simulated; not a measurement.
{"material": "amorphous SiO₂/largely crystalline HfO₂ with an oxide layer of 75% P and 25% Ta", "family": "dipole layers between amorphous silica and largely crystalline hafnia", "design": {"dopant": "Ta", "codopant": "P", "share": 75}, "added_cations_1e14_per_cm2": {"P": 5.44, "Ta": 1.81}, "method": "Learned potentials made this structure. NEP89 quenched the two films, and PET-MAD relaxed them, and then, with every mass set to 25 u, melted the middle of the stack at 5000 K, held it at 3200 K for 4.5 ps, cooled it to 1400 K in 9 ps and then to 100 K, and relaxed it. r²SCAN at 500 eV (PAW, Γ point, dipole correction) then relaxed it for up to 12 steps, towards 0.12 eV/Å. Atoms tagged 0 stayed where the potentials put them, and those tagged 2 moved as one body. The undoped stacks' and crystalline oxides' values were calculated beforehand in the DFT code, with the same PAW files. A threshold shift is the vacuum step of a blank, which is the same stack with a layer of HfO₂, less this stack's. In trials with P alone, no chain of bonds joined the silica to the hafnia in 3 of 16 cells. The shift of such a cell is that of two separate faces with the oxide between them, and not of a bonded gate stack.", "check_against_measurements": "This method missed its check: for six elements, differences between mean shifts were 0.32 V off, where 0.25 was allowed and predicting no change gives 0.44. That supports a large change's direction, and not its size. The other quantities are unchecked.", "limits": "There is no silicon channel, gate metal or fixed charge, and the layer was put at the interface by hand. The potentials have no explicit long-range electrostatics. PET-MAD's energies favour large dipoles more than r²SCAN's do, so it probably exaggerates differences between layers. The slab's free faces can set its gap. The melt's height is fixed by an assumed volume for each oxide, which the added thickness mostly repeats.", "note": "This is one small glass. Its step scatters from glass to glass by 0.6 to 1.2 V, depending on the layer, so only the mean of many is a prediction. A state's shares are as the DFT code divides it among the atoms, and another division would give other shares.", "zero_of_the_shifts": "The blank only adds HfO₂ to HfO₂, which should shift nothing, yet its vacuum step lies 0.26 ± 0.05 V from that of the stack with no layer, for an unknown cause. So the zero of these shifts is unsure by about that much, and those from the blank were mostly more negative than the measured ones.", "r2SCAN": {"vacuum_step_hafnia_less_silica_eV": -0.284, "slab_gap_eV": 3.072, "highest_filled_state_shares": {"O": 0.95, "Si": 0.0, "Hf": 0.05, "P": 0.0, "Ta": 0.0}, "lowest_empty_state_shares": {"O": 0.34, "Si": 0.02, "Hf": 0.01, "P": 0.01, "Ta": 0.62}, "threshold_shift_V": -0.887, "largest_force_left_eV_per_angstrom": 0.082, "dopants": {"P": {"effective_coordination_number": 3.94, "oxygen_bond_angstrom": 1.536, "share_of_its_oxygens_on_Si": 0.0, "share_of_its_oxygens_on_Hf": 0.68}, "Ta": {"effective_coordination_number": 4.75, "oxygen_bond_angstrom": 1.918, "share_of_its_oxygens_on_Si": 0.18, "share_of_its_oxygens_on_Hf": 0.36}}, "Si_O_Si_bridges": 47, "oxygens_on_one_Si": 2, "O_O_bonds": 0}, "structure_from_the_learned_potentials": {"cell_angstrom": [10.5, 10.5, 30.0], "elements": "O O O O O Si Si O O O O O O O Si O O Si O O O Si Si Si Si O O Si O O O Si O Si O O O O O O O Si O O O Si O Si O O Si Si O O Si O Si O O Si Si O O O Si O Si O O Si O Si Hf Hf Hf Hf Hf O O O O Hf O O Hf O Hf Hf Hf O O O O Hf O Hf O O O O O O O O O O O O O O O Hf Hf O Hf O Hf O O O Hf O Hf O O O O Hf O Hf O Hf Hf Hf O O O O O O O O O Hf O P O O O O O P P P Ta O O P O O Ta O O O O O P O O O O O", "tags": "1110111100111110000111101000101100000110110110000100000100101100011000012121212121222121221112221112222122112112122122121111221111112122122122111111111111111111111111111111", "positions_angstrom": [[3.075, 8.611, 12.443], [2.296, 7.519, 10.201], [2.236, 4.567, 9.869], [6.349, 4.383, 5.614], [6.876, 8.957, 9.146], [3.181, 7.238, 11.535], [2.036, 4.451, 11.471], [4.747, 7.13, 11.147], [3.03, 7.819, 5.967], [0.044, 4.913, 8.345], [0.063, 0.249, 9.866], [8.19, 3.644, 11.903], [9.869, 9.665, 12.186], [6.059, 4.966, 11.229], [2.9, 10.127, 11.839], [4.617, 9.996, 6.135], [5.6, 1.878, 5.621], [1.66, 4.864, 8.401], [2.139, 3.711, 7.369], [2.561, 5.856, 12.15], [7.458, 7.197, 11.029], [6.705, 3.502, 11.261], [2.47, 8.815, 9.242], [7.954, 4.515, 5.879], [6.098, 6.421, 10.608], [3.749, 8.804, 8.316], [10.024, 2.492, 7.3], [2.183, 3.877, 5.748], [6.683, 2.867, 9.751], [4.959, 3.397, 7.694], [1.535, 0.358, 12.27], [9.656, 3.246, 11.33], [3.728, 3.622, 5.318], [8.817, 10.15, 6.015], [9.662, 0.844, 5.283], [1.021, 2.878, 5.153], [1.15, 9.013, 8.313], [4.218, 2.194, 9.977], [6.221, 6.396, 8.996], [2.187, 6.271, 7.806], [5.65, 2.667, 12.163], [4.19, 2.207, 11.611], [5.723, 0.973, 8.093], [9.322, 8.562, 9.774], [0.429, 4.197, 11.74], [6.803, 7.678, 8.166], [1.872, 5.429, 5.339], [10.202, 9.527, 8.797], [5.679, 7.827, 6.997], [4.038, 0.703, 12.201], [5.149, 3.364, 6.066], [10.038, 2.383, 5.672], [9.385, 9.998, 7.516], [8.171, 4.303, 7.494], [5.798, 0.552, 6.511], [2.79, 10.043, 10.23], [9.48, 3.697, 8.242], [8.848, 3.365, 5.132], [9.958, 1.785, 11.928], [4.233, 8.568, 6.802], [7.831, 8.652, 10.425], [9.412, 3.142, 9.74], [7.244, 10.468, 6.132], [8.555, 5.945, 5.362], [9.135, 7.288, 6.081], [2.956, 3.215, 12.023], [5.396, 2.359, 8.871], [8.223, 7.359, 7.44], [0.26, 7.228, 6.259], [1.817, 6.752, 6.295], [8.934, 8.699, 5.28], [0.131, 0.398, 11.48], [0.922, 1.426, 24.431], [5.1, 5.057, 20.765], [3.516, 3.176, 23.346], [9.897, 8.463, 20.753], [8.764, 6.676, 23.323], [4.671, 3.307, 16.69], [2.4, 4.925, 23.051], [3.944, 4.987, 18.909], [7.645, 4.927, 23.038], [2.496, 10.423, 19.719], [4.887, 3.18, 24.82], [7.329, 10.17, 24.856], [6.181, 1.425, 24.442], [7.541, 3.17, 17.769], [3.517, 6.678, 23.344], [10.137, 1.278, 20.775], [8.762, 10.176, 23.322], [2.073, 3.174, 24.868], [3.808, 3.424, 21.131], [2.557, 1.443, 15.605], [6.069, 5.902, 15.352], [6.182, 4.926, 24.44], [10.131, 3.176, 24.798], [0.926, 4.924, 24.433], [2.942, 8.425, 19.405], [1.643, 6.124, 17.291], [9.726, 2.435, 16.076], [4.926, 1.432, 22.861], [4.927, 8.426, 22.86], [7.33, 6.676, 24.854], [2.072, 6.676, 24.86], [3.764, 10.109, 21.216], [7.646, 8.426, 23.036], [10.174, 1.43, 22.842], [8.861, 10.205, 21.212], [9.398, 3.175, 21.159], [10.174, 8.43, 22.843], [6.698, 5.463, 17.895], [4.514, 7.304, 17.588], [6.183, 8.424, 24.438], [7.271, 7.352, 15.438], [7.33, 3.177, 24.856], [0.925, 8.427, 24.431], [1.527, 1.781, 20.238], [3.515, 10.179, 23.343], [4.886, 10.179, 24.815], [6.002, 6.802, 20.699], [2.071, 10.177, 24.864], [2.36, 6.481, 19.267], [0.641, 6.975, 20.084], [2.759, 3.15, 19.438], [8.952, 6.685, 21.247], [10.132, 6.677, 24.798], [4.886, 6.678, 24.82], [6.66, 9.359, 14.726], [4.672, 8.279, 20.73], [8.891, 4.885, 19.004], [4.202, 1.366, 16.609], [1.222, 4.625, 15.217], [10.089, 5.062, 20.683], [8.763, 3.177, 23.323], [1.19, 2.774, 15.98], [2.398, 1.428, 23.048], [10.174, 4.924, 22.845], [1.706, 3.264, 17.675], [2.401, 8.43, 23.05], [4.924, 4.931, 22.86], [7.432, 9.681, 11.621], [10.13, 10.182, 24.797], [7.645, 1.426, 23.045], [3.5, 6.557, 21.103], [4.899, 5.268, 16.851], [0.522, 8.469, 16.764], [10.387, 9.608, 17.678], [5.538, 9.124, 19.095], [6.692, 8.343, 17.067], [9.605, 8.907, 18.755], [9.405, 10.349, 16.771], [5.299, 1.036, 14.768], [6.628, 0.394, 14.997], [5.293, 8.641, 17.657], [7.473, 4.43, 18.701], [8.362, 9.45, 13.271], [7.84, 0.758, 14.083], [6.964, 0.788, 16.478], [1.891, 5.866, 15.815], [6.68, 4.029, 19.946], [3.576, 1.363, 18.583], [8.578, 1.636, 17.254], [9.248, 6.91, 15.878], [3.36, 5.849, 15.508], [1.44, 4.653, 19.986], [1.138, 7.032, 14.965], [0.84, 9.927, 20.749], [10.392, 7.834, 15.487], [9.988, 8.94, 14.565], [9.274, 1.439, 18.91], [4.584, 9.769, 16.889], [7.968, 7.678, 13.559], [1.088, 10.425, 18.054]]}, "structure_after_r2SCAN": {"cell_angstrom": [10.5, 10.5, 30.0], "elements": "O O O O O Si Si O O O O O O O Si O O Si O O O Si Si Si Si O O Si O O O Si O Si O O O O O O O Si O O O Si O Si O O Si Si O O Si O Si O O Si Si O O O Si O Si O O Si O Si Hf Hf Hf Hf Hf O O O O Hf O O Hf O Hf Hf Hf O O O O Hf O Hf O O O O O O O O O O O O O O O Hf Hf O Hf O Hf O O O Hf O Hf O O O O Hf O Hf O Hf Hf Hf O O O O O O O O O Hf O P O O O O O P P P Ta O O P O O Ta O O O O O P O O O O O", "tags": "1110111100111110000111101000101100000110110110000100000100101100011000012121212121222121221112221112222122112112122122121111221111112122122122111111111111111111111111111111", "positions_angstrom": [[3.006, 8.632, 12.442], [2.283, 7.527, 10.194], [2.235, 4.567, 9.866], [6.349, 4.383, 5.614], [6.889, 8.944, 9.171], [3.142, 7.254, 11.547], [2.036, 4.446, 11.47], [4.713, 7.157, 11.166], [3.03, 7.819, 5.967], [0.044, 4.913, 8.345], [0.02, 0.22, 9.908], [8.185, 3.711, 11.869], [9.879, 9.657, 12.337], [6.009, 4.977, 11.228], [2.866, 10.152, 11.84], [4.617, 9.996, 6.135], [5.6, 1.878, 5.621], [1.66, 4.864, 8.401], [2.139, 3.711, 7.369], [2.523, 5.864, 12.144], [7.419, 7.224, 11.096], [6.694, 3.53, 11.254], [2.47, 8.824, 9.245], [7.954, 4.515, 5.879], [6.068, 6.447, 10.64], [3.749, 8.804, 8.316], [10.024, 2.492, 7.3], [2.183, 3.877, 5.748], [6.678, 2.895, 9.742], [4.959, 3.397, 7.694], [1.514, 0.426, 12.237], [9.638, 3.231, 11.324], [3.728, 3.622, 5.318], [8.817, 10.15, 6.015], [9.662, 0.844, 5.283], [1.021, 2.878, 5.153], [1.15, 9.013, 8.313], [4.226, 2.177, 9.982], [6.222, 6.418, 9.025], [2.187, 6.271, 7.806], [5.668, 2.657, 12.155], [4.2, 2.208, 11.618], [5.723, 0.973, 8.093], [9.322, 8.551, 9.787], [0.441, 4.136, 11.737], [6.803, 7.678, 8.166], [1.872, 5.429, 5.339], [10.202, 9.527, 8.797], [5.679, 7.827, 6.997], [4.024, 0.707, 12.212], [5.149, 3.364, 6.066], [10.038, 2.383, 5.672], [9.385, 9.998, 7.516], [8.171, 4.303, 7.494], [5.798, 0.552, 6.511], [2.778, 10.053, 10.23], [9.48, 3.697, 8.242], [8.848, 3.365, 5.132], [9.844, 1.754, 11.924], [4.233, 8.568, 6.802], [7.84, 8.661, 10.471], [9.418, 3.123, 9.73], [7.244, 10.468, 6.132], [8.555, 5.945, 5.362], [9.135, 7.288, 6.081], [2.984, 3.236, 12.016], [5.396, 2.361, 8.875], [8.223, 7.359, 7.44], [0.26, 7.228, 6.259], [1.817, 6.752, 6.295], [8.934, 8.699, 5.28], [0.07, 0.374, 11.528], [0.873, 1.614, 24.822], [5.052, 5.236, 21.163], [3.467, 3.365, 23.737], [9.847, 8.647, 21.136], [8.716, 6.865, 23.713], [4.71, 3.47, 17.048], [2.351, 5.113, 23.441], [3.91, 5.17, 19.275], [7.596, 5.116, 23.429], [2.452, 10.584, 20.078], [4.838, 3.369, 25.21], [7.28, 10.359, 25.247], [6.132, 1.613, 24.833], [7.496, 3.285, 18.207], [3.468, 6.866, 23.734], [10.095, 1.463, 21.164], [8.714, 10.364, 23.712], [2.024, 3.362, 25.258], [3.765, 3.605, 21.515], [2.558, 1.647, 15.989], [6.059, 6.094, 15.723], [6.133, 5.114, 24.83], [10.082, 3.364, 25.188], [0.877, 5.112, 24.824], [2.94, 8.591, 19.755], [1.601, 6.355, 17.652], [9.729, 2.618, 16.5], [4.877, 1.621, 23.251], [4.878, 8.615, 23.25], [7.281, 6.865, 25.244], [2.023, 6.865, 25.25], [3.713, 10.283, 21.581], [7.597, 8.614, 23.426], [10.124, 1.618, 23.232], [8.821, 10.385, 21.592], [9.358, 3.355, 21.544], [10.125, 8.618, 23.234], [6.661, 5.584, 18.293], [4.558, 7.49, 17.926], [6.134, 8.612, 24.828], [7.249, 7.541, 15.705], [7.281, 3.366, 25.246], [0.876, 8.616, 24.821], [1.488, 1.948, 20.598], [3.466, 10.368, 23.733], [4.837, 10.368, 25.205], [5.958, 6.973, 21.11], [2.022, 10.365, 25.254], [2.308, 6.649, 19.667], [0.615, 7.15, 20.508], [2.724, 3.316, 19.83], [8.908, 6.868, 21.63], [10.083, 6.866, 25.188], [4.837, 6.866, 25.21], [6.668, 9.506, 14.979], [4.648, 8.464, 21.105], [8.849, 5.03, 19.404], [4.214, 1.538, 16.966], [1.183, 4.823, 15.601], [10.048, 5.246, 21.082], [8.714, 3.365, 23.714], [1.188, 2.976, 16.378], [2.349, 1.617, 23.438], [10.125, 5.113, 23.236], [1.714, 3.499, 18.045], [2.352, 8.618, 23.44], [4.875, 5.119, 23.251], [7.488, 9.705, 11.675], [10.081, 10.37, 25.187], [7.596, 1.614, 23.435], [3.462, 6.744, 21.481], [4.889, 5.44, 17.232], [0.469, 8.674, 17.031], [10.349, 9.76, 18.02], [5.593, 9.247, 19.464], [6.738, 8.519, 17.375], [9.613, 9.018, 19.099], [9.348, 10.498, 17.131], [5.252, 1.153, 15.02], [6.611, 0.557, 15.196], [5.352, 8.808, 18.012], [7.432, 4.56, 19.114], [8.319, 9.55, 13.408], [7.752, 0.877, 14.168], [7.017, 1.012, 16.636], [1.861, 6.068, 16.186], [6.637, 4.193, 20.368], [3.539, 1.536, 18.922], [8.56, 1.789, 17.626], [9.22, 7.089, 16.137], [3.331, 6.029, 15.886], [1.402, 4.82, 20.373], [1.126, 7.222, 15.286], [0.795, 10.099, 21.105], [10.357, 8.028, 15.756], [9.923, 9.101, 14.799], [9.276, 1.564, 19.276], [4.665, 9.969, 17.273], [7.89, 7.804, 13.749], [1.058, 10.567, 18.395]]}, "run_times": ["melt and quench of 2 cells with the learned potential PET-MAD, 64 runs (172 atoms): 2,113 to 5,304 s each on 4 vCPUs (AMD EPYC, Intel Xeon).", "r²SCAN relaxation, 128 runs (172 atoms): 117 to 1,075 s each on 16 vCPUs (AMD EPYC, Intel Xeon).", "HSE06 single point, 4 runs (172 atoms): 440 to 732 s each on 16 vCPUs (AMD EPYC, Intel Xeon)."]}